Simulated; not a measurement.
{"fragment": "CH2CHC", "formula": "C3H3", "covered_by": "SiCl*, 11 in the cell, or 9.4 a nm²", "face": "CoSi(100)", "about": "Part of a network of reactions for the thermal atomic layer deposition of CoSi on itself. The slab was cut from the crystal at rev-vdW-DF2's lattice (a = 4.419 Å), and is 7.5 Å thick, with its lowest 50% of atoms held and Co and Si outermost. In rev-vdW-DF2 it had the lowest surface energy, by only 1 to 3%, of 29 endings of 6 low-index faces that aren't polar, each in its smallest cell, at chemical potentials midway between those of the film's equilibria with its two neighbouring solids. In rev-vdW-DF2's tests of this slab with Cl, CO and an adatom, a finer k-mesh than the energies' moved an energy of adsorption by up to 0.008 eV (0.5%), a wider cell (where the site was the same) by 0.005 eV (0.3%), and more held layers by 0.01 eV (0.7%), where the percentages are of those energies' mean size. The clean slab has no moment in rev-vdW-DF2, but r²SCAN+rVV10 has a magnetic state that is 20 meV an atom lower, which isn't used.", "method": "Plane-wave PAW DFT in our DFT code. rev-vdW-DF2 made the structures and vibrations, from starts that learned potentials proposed, and r²SCAN+rVV10, optB88-vdW and RPBE are single points on those structures. optB88-vdW is close kin to rev-vdW-DF2, so their agreement shows little. RPBE has no dispersion, so it binds large fragments too weakly, to the slab and to each other. A star marks what is adsorbed. Energies are electronic, with no zero-point energy unless they say so. PET-MAD ran with D3 dispersion. The slab is Co48Si48, with its lowest 48 atoms held, in a cell of 1.17 nm² by 25 Å, with a dipole correction. Its k-mesh is 2×2 shifted for structures and 3×3 for energies, which are extrapolated from a Gaussian smearing of 0.2 eV. Each energy had a search for lower electronic states. rev-vdW-DF2's also tested for a magnet, and the other methods have spin only where it found one. In a bond or a structure the slab's atoms are marked (s) and the layer's (l), and z is from the slab's highest atom under the layer alone. Atoms count as bonded within 1.22 times the sum of their covalent radii plus 0.1 Å, and hollows of different stacking aren't told apart. Wavenumbers are with the slab held still, so by the reduced mass the stretch of a bond to one of its atoms is too low, by up to about half where that atom is much the lighter. The layer is held still too, so the stretch of a heavy atom's bond to one of its light atoms can be several times too low. The layer's copies are spectators, and whatever the equation names is added to them. Every structure has that same count, which stay whole on the slab but are arranged anew, and its energy is taken against the layer alone, as its own search arranged it, which needn't be the lowest way. What is added can squeeze the spectators into the rest of a small cell, which can cost more than on a wide face at this coverage. Only a metal atom that is added, bare or in a complex, may bond to spectators, and not if one of its ligands is their like. Any other bond to one counts as another species, and so as another step. Whether such a layer would form, or last at a process's temperature, isn't tested here.", "the_layer_alone_in_rev-vdW-DF2": {"copies_by_their_bonds": {"Si to 2 Co and 3 Si": 5, "Si to 1 Co and 1 Si": 4, "Si to 3 Co and 2 Si": 1, "Si to 1 Co and 2 Si": 1}, "contacts_of_bonding_length_between_copies": {"Si–Si": 8}}, "known_errors": ["Against 9 binding energies of H, O and small molecules on Ru, Rh and Ir, derived from measurements, the mean absolute error was 0.33 eV (29% of the mean size) in rev-vdW-DF2, 0.49 (43%) in r²SCAN+rVV10, 0.33 (29%) in optB88-vdW and 0.29 (25%) in RPBE. In rev-vdW-DF2, all of them were too strong. RPBE's error is mostly that of NH₃ and two alkanes, which it binds too weakly or not at all. In rev-vdW-DF2, 7 differences between them of over 0.2 eV (0.61 on average) were 25% off, and 100% had the right sign. So rev-vdW-DF2 missed our pass mark (0.2 eV and 25%, with differences under 50% off and 85% right in sign). Trends between faces are barely tested. No measured case had a halogen, a precursor or a large ligand, or was on Mo or a compound.", "That check is of clean faces. Among spectators only two values were checked, water's binding among O on Ru and CO's barrier to burning among O on Rh (with 0.44 of a layer, against the measured 0.5), and the mean absolute error was 0.18 eV (20% of the mean size) in rev-vdW-DF2, 0.33 (37%) in r²SCAN+rVV10, 0.18 (21%) in optB88-vdW and 0.27 (30%) in RPBE. These are too few for a pass.", "A lower arrangement may exist. A fragment that is no step's reactant has seldom had such a start.", "Of 161 random states and tops on covered faces, a search twice as long from another seed found one lower by over 0.1 eV for 29 (18%), by 1.12 eV at most, and only a higher one for 25. It found one for 1 of the 2 that had none.", "In 14 random cases with no spin in the narrower cells, VASP's r²SCAN+rVV10 gave the saddles' heights over their two ends within 0.008 eV of this program's on average (1.0% of their mean size), and 0.04 eV at worst."], "search": "The learned potential PET-MAD relaxed 56 starts, and then 48 changes to the lowest. One more had DFT's state on the clean face, held while the spectators settled. Some were set aside, as a spectator broke up (40 starts); a spectator rose out of contact with the slab (7 starts); it broke up (3 starts); it bonded to a spectator (3 starts). Another learned potential relaxed the lowest again. DFT relaxed 3 of the proposed structures.", "reaction": "3 CH4(g) → CH2CHC* + 4.5 H2(g)", "its_energy_eV": {"covered": {"rev-vdW-DF2": 6.17, "r²SCAN+rVV10": 6.85, "optB88-vdW": 5.97, "RPBE": 7.77, "range": "1.80 eV, 27% of their mean size (0.88 eV without RPBE)", "signs": "agree"}, "clean": {"rev-vdW-DF2": 3.2, "r²SCAN+rVV10": 3.5, "optB88-vdW": 3.22, "RPBE": 4.31}}, "rise_from_the_clean_face_eV": {"rev-vdW-DF2": 2.97, "r²SCAN+rVV10": 3.35, "optB88-vdW": 2.75, "RPBE": 3.46, "range": "0.71 eV, 23% of their mean size (0.60 eV without RPBE)", "signs": "agree"}, "in_rev-vdW-DF2": {"bonded": "C to 2 Co and 2 Si", "bonded_on_the_clean_face": "C to 2 Co and 2 Si; C to 1 Co (×2)", "bonds_to_the_slab_Å": {"C1–Si(s)": [1.84, 1.89], "C1–Co(s)": [2.16, 2.29]}, "own_bonds_Å": {"C1–C2": 1.47, "C2–H3": 1.09, "C2–C4": 1.34, "C4–H5": 1.09, "C4–H6": 1.09}, "bader_charge_e": -1.52, "bader_charges_e": {"C1": -1.57, "C2": -0.08, "H3": 0.03, "C4": -0.02, "H5": 0.07, "H6": 0.06}, "work_function_eV": {"the_layer_alone": 5.47, "with_it": 5.36}, "wavenumbers_cm-1": "147 232 271 280 358 457 654 710 922 954 970 1142 1287 1391 1581 3002 3075 3174", "to_the_nearest_spectators_Å": ["H6–Cl(l) 2.55", "H3–Cl(l) 2.56", "C2–Si(l) 2.66"], "structure_Å": "C1 0.00 0.00 0.50; C2 -0.27 -0.59 1.82; H3 -0.49 -1.66 1.81; C4 -0.22 0.02 3.01; H5 -0.44 -0.53 3.92; H6 0.03 1.08 3.13; Co(s) -1.89 -0.18 -0.79; Si(s) 0.19 -1.22 -0.93; Si(s) -0.30 1.73 -0.05; Co(s) 2.01 0.56 -0.04; Cl(l) -1.64 2.88 3.79; Cl(l) 0.87 -3.48 2.99; Si(l) -2.67 0.45 1.36"}, "run_times": ["a search for a fragment's layers with the learned potential PET-MAD (132 atoms): 4,840 s on 16 vCPUs (AMD EPYC).", "anneals by molecular dynamics, and relaxations with a learned potential, and not DFT (118 atoms): 111 s on one shared H100.", "relaxations with a learned potential, and not DFT, 2 runs (118 to 124 atoms): 1 to 2 s each on one shared H100.", "rev-vdW-DF2 relaxation of a slab in our DFT code, 8 runs (118 to 124 atoms): 95 to 499 s each on 16 vCPUs (AMD EPYC, Intel Xeon).", "rev-vdW-DF2 single point on a slab in our DFT code, with a search for lower electronic states, 4 runs (118 to 124 atoms): 34 to 570 s each on 16 vCPUs (AMD EPYC).", "a search for a fragment's poses with the learned potential PET-MAD (102 atoms): 828 s on 16 vCPUs (AMD EPYC).", "a search for a fragment's poses among spectators with the learned potential PET-MAD (124 atoms): 911 s on 16 vCPUs (AMD EPYC).", "a search for spectators' places around a held fragment with the learned potential PET-MAD (124 atoms): 244 s on 16 vCPUs (AMD EPYC).", "r²SCAN+rVV10 single point on a slab in our DFT code, with a search for lower electronic states, 2 runs (118 to 124 atoms): 187 to 224 s each on 16 vCPUs (AMD EPYC).", "optB88-vdW single point on a slab in our DFT code, with a search for lower electronic states, 2 runs (118 to 124 atoms): 126 to 184 s each on 16 vCPUs (AMD EPYC, Intel Xeon).", "RPBE single point on a slab in our DFT code, with a search for lower electronic states, 2 runs (118 to 124 atoms): 67 to 291 s each on 16 vCPUs (AMD EPYC, Intel Xeon).", "rev-vdW-DF2 force constants of an adsorbate by finite differences in our DFT code (124 atoms): 642 s on 16 vCPUs (AMD EPYC)."]}